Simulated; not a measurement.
{"series": "Ions by the loss of OEt from MoClₙ(OEt), in the gas", "what_changes": "the number of Cl ligands, n", "about": "These values are gathered from the members' own records, and the series may have further members that aren't given here. A pair of members is compared in the methods that have both. The methods disagree on it if two put it in opposite orders, each by more than any stated margin, and it's otherwise too close to tell if one is within that margin. Signs are counted likewise. A percentage is null where the mean size is within the margin. Agreement between methods doesn't show that they're right.", "quantities": [{"quantity": "the threshold at 0 K of dissociative attachment, with the electron on what is lost, in eV", "methods_and_checks": ["A threshold is the least energy that an electron has to bring for the parts at rest, with no barrier or resonance calculated, and a negative one means that the step gives out energy. Single points in PySCF, in a triple-zeta basis with diffuse functions (quadruple zeta for CCSD(T)), on ωB97X-D3(BJ) structures, with a shared spin–orbit shift and, unless the value is vertical, zero-point energy. A member may never have been made. Each ion has the lowest form that any start reached. Other isomers weren't searched for, and may lie lower. Thresholds of attachment aren't checked against measurements."], "members": [{"member": "e⁻ + Mo(OEt) → Mo + OEt⁻", "ωB97M-V": 1.44, "PBE0-D3(BJ)": 1.4, "r²SCAN-D4": 1.41, "B2GP-PLYP-D3(BJ)": 1.54, "CCSD(T)": 1.41}, {"member": "e⁻ + MoCl(OEt) → MoCl + OEt⁻", "ωB97M-V": 1.96, "PBE0-D3(BJ)": 1.95, "r²SCAN-D4": 1.96, "B2GP-PLYP-D3(BJ)": 2.09, "CCSD(T)": 2.03}, {"member": "e⁻ + MoCl2(OEt) → MoCl2 + OEt⁻", "ωB97M-V": 2.26, "PBE0-D3(BJ)": 2.27, "r²SCAN-D4": 2.29, "B2GP-PLYP-D3(BJ)": 2.4, "CCSD(T)": 2.32}, {"member": "e⁻ + MoCl3(OEt) → MoCl3 + OEt⁻", "ωB97M-V": 1.65, "PBE0-D3(BJ)": 1.73, "r²SCAN-D4": 1.85, "B2GP-PLYP-D3(BJ)": 1.88, "CCSD(T)": 1.73}, {"member": "e⁻ + MoCl4(OEt) → MoCl4 + OEt⁻", "ωB97M-V": 0.62, "PBE0-D3(BJ)": 0.7, "r²SCAN-D4": 0.82, "B2GP-PLYP-D3(BJ)": 0.95}], "agreement": {"margin": 0.05, "all methods": {"on_each_member's_sign": {"agree": 5, "disagree": 0}, "on_each_pair's_order": {"agree": 10, "disagree": 0}}, "PBE0-D3(BJ) against ωB97M-V": {"on_each_member's_sign": {"agree": 5, "disagree": 0}, "on_each_pair's_order": {"agree": 10, "disagree": 0}, "mean_difference": 0.024, "mean_absolute_difference_as_percent_of_the_mean_size": 2.8, "mean_absolute_difference_in_changes_between_members_as_percent_of_their_mean_size": 8.7}, "r²SCAN-D4 against ωB97M-V": {"on_each_member's_sign": {"agree": 5, "disagree": 0}, "on_each_pair's_order": {"agree": 10, "disagree": 0}, "mean_difference": 0.08, "mean_absolute_difference_as_percent_of_the_mean_size": 5.8, "mean_absolute_difference_in_changes_between_members_as_percent_of_their_mean_size": 17.4}, "B2GP-PLYP-D3(BJ) against ωB97M-V": {"on_each_member's_sign": {"agree": 5, "disagree": 0}, "on_each_pair's_order": {"agree": 10, "disagree": 0}, "mean_difference": 0.186, "mean_absolute_difference_as_percent_of_the_mean_size": 11.7, "mean_absolute_difference_in_changes_between_members_as_percent_of_their_mean_size": 14.7}, "CCSD(T) against ωB97M-V": {"on_each_member's_sign": {"agree": 4, "disagree": 0}, "on_each_pair's_order": {"agree": 6, "disagree": 0}, "mean_difference": 0.045, "mean_absolute_difference_as_percent_of_the_mean_size": 3.3, "mean_absolute_difference_in_changes_between_members_as_percent_of_their_mean_size": 12.3}}}, {"quantity": "the threshold at 0 K of dissociative ionisation, in eV", "methods_and_checks": ["A threshold is the least energy that an electron has to bring for the parts at rest, with no barrier or resonance calculated, and a negative one means that the step gives out energy. Single points in PySCF, in a triple-zeta basis with diffuse functions (quadruple zeta for CCSD(T)), on ωB97X-D3(BJ) structures, with a shared spin–orbit shift and, unless the value is vertical, zero-point energy. A member may never have been made. Each ion has the lowest form that any start reached. Other isomers weren't searched for, and may lie lower. The check that follows covers only the members that are marked as within it. On 16 measured thresholds of dissociative ionisation (of halomethanes, three hydrides and three carbonyls), ωB97M-V is off by a mean of 0.25 eV (2.1%), which passes the limit of 3% that was set beforehand, as do its trends."], "members": [{"member": "e⁻ + Mo(OEt) → Mo⁺ + OEt + 2 e⁻", "note": "OEt keeps 1 imaginary mode, of up to 64i cm⁻¹, which pushing the atoms that way didn't remove.", "ωB97M-V": 9.9, "PBE0-D3(BJ)": 10.05, "r²SCAN-D4": 10.38, "B2GP-PLYP-D3(BJ)": 10.12, "CCSD(T)": 10.15}, {"member": "e⁻ + MoCl(OEt) → MoCl⁺ + OEt + 2 e⁻", "note": "OEt keeps 1 imaginary mode, of up to 64i cm⁻¹, which pushing the atoms that way didn't remove.", "ωB97M-V": 11.5, "PBE0-D3(BJ)": 11.55, "r²SCAN-D4": 11.77, "B2GP-PLYP-D3(BJ)": 11.73, "CCSD(T)": 11.83}, {"member": "e⁻ + MoCl2(OEt) → MoCl2⁺ + OEt + 2 e⁻", "note": "OEt keeps 1 imaginary mode, of up to 64i cm⁻¹, which pushing the atoms that way didn't remove.", "ωB97M-V": 12.5, "PBE0-D3(BJ)": 12.37, "r²SCAN-D4": 12.31, "B2GP-PLYP-D3(BJ)": 12.57, "CCSD(T)": 12.6}, {"member": "e⁻ + MoCl3(OEt) → MoCl3⁺ + OEt + 2 e⁻", "note": "OEt keeps 1 imaginary mode, of up to 64i cm⁻¹, which pushing the atoms that way didn't remove.", "ωB97M-V": 12.3, "PBE0-D3(BJ)": 12.16, "r²SCAN-D4": 12.12, "B2GP-PLYP-D3(BJ)": 12.34, "CCSD(T)": 12.37}, {"member": "e⁻ + MoCl4(OEt) → MoCl4⁺ + OEt + 2 e⁻", "note": "OEt keeps 1 imaginary mode, of up to 64i cm⁻¹, which pushing the atoms that way didn't remove.", "ωB97M-V": 11.14, "PBE0-D3(BJ)": 10.97, "r²SCAN-D4": 10.93, "B2GP-PLYP-D3(BJ)": 11.17}], "agreement": {"margin": 0.05, "all methods": {"on_each_member's_sign": {"agree": 5, "disagree": 0}, "on_each_pair's_order": {"agree": 10, "disagree": 0}}, "PBE0-D3(BJ) against ωB97M-V": {"on_each_member's_sign": {"agree": 5, "disagree": 0}, "on_each_pair's_order": {"agree": 10, "disagree": 0}, "mean_difference": -0.048, "mean_absolute_difference_as_percent_of_the_mean_size": 1.1, "mean_absolute_difference_in_changes_between_members_as_percent_of_their_mean_size": 13.1}, "r²SCAN-D4 against ωB97M-V": {"on_each_member's_sign": {"agree": 5, "disagree": 0}, "on_each_pair's_order": {"agree": 10, "disagree": 0}, "mean_difference": 0.034, "mean_absolute_difference_as_percent_of_the_mean_size": 2.3, "mean_absolute_difference_in_changes_between_members_as_percent_of_their_mean_size": 28.9}, "B2GP-PLYP-D3(BJ) against ωB97M-V": {"on_each_member's_sign": {"agree": 5, "disagree": 0}, "on_each_pair's_order": {"agree": 10, "disagree": 0}, "mean_difference": 0.118, "mean_absolute_difference_as_percent_of_the_mean_size": 1.0, "mean_absolute_difference_in_changes_between_members_as_percent_of_their_mean_size": 9.1}, "CCSD(T) against ωB97M-V": {"on_each_member's_sign": {"agree": 4, "disagree": 0}, "on_each_pair's_order": {"agree": 6, "disagree": 0}, "mean_difference": 0.187, "mean_absolute_difference_as_percent_of_the_mean_size": 1.6, "mean_absolute_difference_in_changes_between_members_as_percent_of_their_mean_size": 10.8}}}, {"quantity": "the threshold at 0 K of dissociative attachment, with the electron on what remains, in eV", "methods_and_checks": ["A threshold is the least energy that an electron has to bring for the parts at rest, with no barrier or resonance calculated, and a negative one means that the step gives out energy. Single points in PySCF, in a triple-zeta basis with diffuse functions (quadruple zeta for CCSD(T)), on ωB97X-D3(BJ) structures, with a shared spin–orbit shift and, unless the value is vertical, zero-point energy. A member may never have been made. Each ion has the lowest form that any start reached. Other isomers weren't searched for, and may lie lower. Thresholds of attachment aren't checked against measurements."], "members": [{"member": "e⁻ + Mo(OEt) → Mo⁻ + OEt", "note": "OEt keeps 1 imaginary mode, of up to 64i cm⁻¹, which pushing the atoms that way didn't remove.", "ωB97M-V": 2.37, "PBE0-D3(BJ)": 2.51, "r²SCAN-D4": 2.58, "B2GP-PLYP-D3(BJ)": 2.58, "CCSD(T)": 2.36}, {"member": "e⁻ + MoCl(OEt) → MoCl⁻ + OEt", "note": "The quintet of MoCl⁻ lies too close to its septet to be sure of its spin. OEt keeps 1 imaginary mode, of up to 64i cm⁻¹, which pushing the atoms that way didn't remove.", "ωB97M-V": 2.38, "PBE0-D3(BJ)": 2.27, "r²SCAN-D4": 2.28, "B2GP-PLYP-D3(BJ)": 2.62, "CCSD(T)": 2.46}, {"member": "e⁻ + MoCl2(OEt) → MoCl2⁻ + OEt", "note": "OEt keeps 1 imaginary mode, of up to 64i cm⁻¹, which pushing the atoms that way didn't remove.", "ωB97M-V": 1.45, "PBE0-D3(BJ)": 1.35, "r²SCAN-D4": 1.45, "B2GP-PLYP-D3(BJ)": 1.65, "CCSD(T)": 1.53}, {"member": "e⁻ + MoCl3(OEt) → MoCl3⁻ + OEt", "note": "CCSD(T) is unsure, since its triples move it by 0.62 eV for this value. OEt keeps 1 imaginary mode, of up to 64i cm⁻¹, which pushing the atoms that way didn't remove.", "ωB97M-V": 0.68, "PBE0-D3(BJ)": 0.79, "r²SCAN-D4": 1.04, "B2GP-PLYP-D3(BJ)": 1.09, "CCSD(T)": 0.9}, {"member": "e⁻ + MoCl4(OEt) → MoCl4⁻ + OEt", "note": "OEt keeps 1 imaginary mode, of up to 64i cm⁻¹, which pushing the atoms that way didn't remove.", "ωB97M-V": -0.76, "PBE0-D3(BJ)": -0.53, "r²SCAN-D4": -0.19, "B2GP-PLYP-D3(BJ)": -0.11}], "agreement": {"margin": 0.05, "all methods": {"on_each_member's_sign": {"agree": 5, "disagree": 0}, "on_each_pair's_order": {"agree": 9, "disagree": 1}}, "PBE0-D3(BJ) against ωB97M-V": {"on_each_member's_sign": {"agree": 5, "disagree": 0}, "on_each_pair's_order": {"agree": 9, "disagree": 0, "too_close_to_tell": 1}, "mean_difference": 0.054, "mean_absolute_difference_as_percent_of_the_mean_size": 9.0, "mean_absolute_difference_in_changes_between_members_as_percent_of_their_mean_size": 11.5}, "r²SCAN-D4 against ωB97M-V": {"on_each_member's_sign": {"agree": 5, "disagree": 0}, "on_each_pair's_order": {"agree": 9, "disagree": 0, "too_close_to_tell": 1}, "mean_difference": 0.208, "mean_absolute_difference_as_percent_of_the_mean_size": 16.2, "mean_absolute_difference_in_changes_between_members_as_percent_of_their_mean_size": 21.3}, "B2GP-PLYP-D3(BJ) against ωB97M-V": {"on_each_member's_sign": {"agree": 5, "disagree": 0}, "on_each_pair's_order": {"agree": 9, "disagree": 0, "too_close_to_tell": 1}, "mean_difference": 0.342, "mean_absolute_difference_as_percent_of_the_mean_size": 22.4, "mean_absolute_difference_in_changes_between_members_as_percent_of_their_mean_size": 13.8}, "CCSD(T) against ωB97M-V": {"on_each_member's_sign": {"agree": 4, "disagree": 0}, "on_each_pair's_order": {"agree": 5, "disagree": 0, "too_close_to_tell": 1}, "mean_difference": 0.0925, "mean_absolute_difference_as_percent_of_the_mean_size": 5.7, "mean_absolute_difference_in_changes_between_members_as_percent_of_their_mean_size": 11.5}}}]}